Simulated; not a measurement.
{"formula": "NbSeS", "space_group": "P6_3mc", "property": "effective masses", "method": {"name": "r²SCAN+rVV10 without spin–orbit coupling or phonons, as the bare bands' conductivity masses, averaged over each edge's carriers at 300 K", "program": "The DFT code and BoltzTraP2 26.3.1"}, "notes": ["A carrier's mass is the harmonic mean over directions.", "The distance to the next band is the least at one k-point, among the states within 0.1 eV of the edge.", "The masses are averaged over magnetic domains.", "The moments are held in their order, which a real crystal may have lost at 300 K. Another order, even of nearly the same energy, can halve or double a heavy mass.", "The magnetic cell is 4 times as large as the crystal's primitive cell. That folds the bands, so the next band can be the same one, brought from another wavevector.", "The remaining notes are on the crystal's structure and ground state.", "r²SCAN+rVV10 can choose the wrong magnetic order, or give one to a crystal that really has none."], "caution": "Some of these results are doubtful; see the notes after them.", "structure": {"cell": {"a": 3.404, "c": 12.483}, "sites": [["Nb", "2a", 0, 0, 0], ["Se", "2b", "1/3", "2/3", 0.1375], ["S", "2b", "1/3", "2/3", 0.8793]], "relaxed_in": "r²SCAN+rVV10", "starting_structure": "a calculated one from the Open Quantum Materials Database"}, "values": {"electron_mass_mₑ": 3.1, "electron_masses_by_direction_mₑ": {"in the ab plane": 2.2, "along c": 17}, "electron_density_of_states_mass_mₑ": 7.5, "effective_density_of_conduction_states_at_300_K_per_cm3": 5.1e+20, "distance_to_the_next_conduction_band_of_its_spin_eV": 0.0, "hole_mass_mₑ": 3.3, "hole_masses_by_direction_mₑ": {"in the ab plane": 2.8, "along c": 5.4}, "hole_density_of_states_mass_mₑ": 8.6, "effective_density_of_valence_states_at_300_K_per_cm3": 6.3e+20, "distance_to_the_next_valence_band_of_its_spin_eV": 0.0}, "ground_state": {"method": "r²SCAN+rVV10", "program": "dft", "energy_above_hull_meV_per_atom": 10, "magnetic_order": "antiferromagnetic"}, "notes_on_the_results": {"notes": ["The gap of these bands, 0.21 eV, is well under HSE06's, 0.60, but HSE06 can overstate the gaps of such compounds, so either may be the nearer.", "The real crystal may be a metal, without these band edges.", "The remaining notes are on the crystal's structure and ground state.", "In its magnetic order, a distortion shifts atoms by up to 0.02 Å, which is averaged out in the structure that is given.", "Calculated moments can open a gap as narrow as this crystal's in one that is really a metal, as r²SCAN's do in TaSe₂, though a real gap may also be wider."], "on_the_method": {"known_error": "We have no test on magnets or on bands as narrow as its electrons' and holes', whose masses depend strongly on the functional, and whose real carriers often hop as small polarons."}}, "run_times": {"this_property": ["r²SCAN+rVV10 single point with band energies, 6 runs (24 atoms, 256 k-points, spin-polarised): from 38 s (bands at 2 k-points) to 5.7 min (bands at 320 k-points) on 16 vCPUs, summing to 21 min.", "BoltzTraP2, band interpolation and Boltzmann transport (24 atoms, 20 bands, 413 irreducible k-points): 6 s on 4 vCPUs (Intel Xeon).", "Together these used 5.5 vCPU-hours."]}}